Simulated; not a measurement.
{"series": "A molecule breaks one of a surface atom's bonds (the etchant: HF; the surface: β-Si₃N₄(0001) with 6.0 OH and 6.0 NH per nm²; the site: 1; the bond: to *NH (a back bond); the atom's end groups: (OH); the atom's bonds to the solid: 3)", "what_changes": "the proton's relay", "about": "These values are gathered from the members' own records, and the series may have further members that aren't given here. A pair of members is compared in the methods that have both. The methods disagree on it if two put it in opposite orders, each by more than any stated margin, and it's otherwise too close to tell if one is within that margin. Signs are counted likewise. A percentage is null where the mean size is within the margin. Agreement between methods doesn't show that they're right.", "quantities": [{"quantity": "the barrier from the lowest earlier minimum on the surface to the saddle, in eV", "methods_and_checks": ["Plane-wave PAW DFT on slabs in VASP 6.6.1, with no zero-point terms. A learned potential proposed the structures, r²SCAN+rVV10 converged them, and any other method is a single point on those. Where 17 saddles from the same search were set against experiments, mostly for small molecules on silicon and metals, r²SCAN+rVV10's energy from the gas was off by 0.38 eV on average (70% of their mean size), and too low in 16. Against seven measured activation energies of eliminations from silanes, halodisilanes and germanes in the gas, r²SCAN+rVV10 with zero-point terms was off by 0.18 eV on average (8%), and missed our mark on the changes between like reactions (0.28 eV off, or about 100% of their mean size). On those molecules ωB97M-V (7%) and CCSD(T) (5%) met our marks. The highest step of one atom's removal didn't predict the measured activation energies of eight whole etches of Si and SiO₂, and missed our mark. Three of those, all by halogens or their atoms, had a stage for which no path to a stable product was found, and the other five were off by 0.8 eV on average (about 80%). These checks, and any counts of repeated searches, are from calculations in our DFT code, another code. The quickest 26 of 28 steps that were searched afresh in both codes had the same sort of outcome, though in one a search found only a part of the path. Their r²SCAN+rVV10 barriers and other energies differed by a mean 0.018 eV (under 2%), and by at most 0.05 eV but for two reaction energies (0.13 and 0.28 eV), whose searches probably found different products. The other 2 weren't compared. RPBE has no dispersion term, so can put a state that dispersion binds, as it does a large adsorbed molecule, far too high. The methods' agreement is therefore also counted without it. A value “on a cluster” is a hybrid's on the slab, corrected to the named method on a cluster that is cut from it, and so isn't independent of that hybrid's."], "members": [{"member": "HF", "note": "Its own record lists a doubt. The bond may stay as a dative one, so this is an addition across it.", "r²SCAN+rVV10": 0.93, "CCSD(T) on a cluster": 1.04, "HSE06-D3(BJ)": 0.99, "rev-vdW-DF2": 0.87, "RPBE": 1.04, "ωB97M-V on a cluster": 0.97}, {"member": "H₂O", "note": "Its own record lists a doubt. The bond may stay as a dative one, so this is an addition across it.", "r²SCAN+rVV10": 1.14, "CCSD(T) on a cluster": 1.4, "HSE06-D3(BJ)": 1.17, "rev-vdW-DF2": 1.06, "RPBE": 1.22, "ωB97M-V on a cluster": 1.33}, {"member": "NH₃", "note": "Its own record lists a doubt. Its path starts with one bond already parted, for which no saddle was located. The bond may stay as a dative one, so this is an addition across it. In its adsorbed complex a proton is shared or has passed to a base.", "r²SCAN+rVV10": 1.6, "CCSD(T) on a cluster": 1.55, "HSE06-D3(BJ)": 1.63, "rev-vdW-DF2": 1.53, "RPBE": 1.62, "ωB97M-V on a cluster": 1.5}, {"member": "a group of the surface", "note": "Its own record lists a doubt. The bond may stay as a dative one, so this is an addition across it.", "r²SCAN+rVV10": 1.06, "CCSD(T) on a cluster": 1.14, "HSE06-D3(BJ)": 1.18, "rev-vdW-DF2": 1.04, "RPBE": 1.33, "ωB97M-V on a cluster": 1.05}, {"member": "none", "note": "Its own record lists a doubt. The bond may stay as a dative one, so this is an addition across it.", "r²SCAN+rVV10": 1.07, "CCSD(T) on a cluster": 1.23, "HSE06-D3(BJ)": 1.22, "rev-vdW-DF2": 1.06, "RPBE": 1.39, "ωB97M-V on a cluster": 1.14}], "agreement": {"margin": 0.03, "all methods but CCSD(T) on a cluster and RPBE and ωB97M-V on a cluster": {"on_each_member's_sign": {"agree": 5, "disagree": 0}, "on_each_pair's_order": {"agree": 7, "disagree": 1, "too_close_to_tell": 2}}, "all methods": {"on_each_member's_sign": {"agree": 5, "disagree": 0}, "on_each_pair's_order": {"agree": 7, "disagree": 2, "too_close_to_tell": 1}}, "HSE06-D3(BJ) against r²SCAN+rVV10": {"on_each_member's_sign": {"agree": 5, "disagree": 0}, "on_each_pair's_order": {"agree": 7, "disagree": 1, "too_close_to_tell": 2}, "mean_difference": 0.078, "mean_absolute_difference_as_percent_of_the_mean_size": 6.7, "mean_absolute_difference_in_changes_between_members_as_percent_of_their_mean_size": 23.2}, "rev-vdW-DF2 against r²SCAN+rVV10": {"on_each_member's_sign": {"agree": 5, "disagree": 0}, "on_each_pair's_order": {"agree": 7, "disagree": 0, "too_close_to_tell": 3}, "mean_difference": -0.048, "mean_absolute_difference_as_percent_of_the_mean_size": 4.1, "mean_absolute_difference_in_changes_between_members_as_percent_of_their_mean_size": 13.4}, "CCSD(T) on a cluster against r²SCAN+rVV10": {"on_each_member's_sign": {"agree": 5, "disagree": 0}, "on_each_pair's_order": {"agree": 9, "disagree": 0, "too_close_to_tell": 1}, "mean_difference": 0.112, "mean_absolute_difference_as_percent_of_the_mean_size": 11.4, "mean_absolute_difference_in_changes_between_members_as_percent_of_their_mean_size": 49.3}, "RPBE against r²SCAN+rVV10": {"on_each_member's_sign": {"agree": 5, "disagree": 0}, "on_each_pair's_order": {"agree": 7, "disagree": 2, "too_close_to_tell": 1}, "mean_difference": 0.16, "mean_absolute_difference_as_percent_of_the_mean_size": 13.8, "mean_absolute_difference_in_changes_between_members_as_percent_of_their_mean_size": 55.6}, "ωB97M-V on a cluster against r²SCAN+rVV10": {"on_each_member's_sign": {"agree": 5, "disagree": 0}, "on_each_pair's_order": {"agree": 9, "disagree": 0, "too_close_to_tell": 1}, "mean_difference": 0.038, "mean_absolute_difference_as_percent_of_the_mean_size": 7.1, "mean_absolute_difference_in_changes_between_members_as_percent_of_their_mean_size": 46.5}}}, {"quantity": "the largest rise on the whole way from the reactants to the products, any desorption included, in eV", "methods_and_checks": ["Plane-wave PAW DFT on slabs in VASP 6.6.1, with no zero-point terms. A learned potential proposed the structures, r²SCAN+rVV10 converged them, and any other method is a single point on those. Where 17 saddles from the same search were set against experiments, mostly for small molecules on silicon and metals, r²SCAN+rVV10's energy from the gas was off by 0.38 eV on average (70% of their mean size), and too low in 16. Against seven measured activation energies of eliminations from silanes, halodisilanes and germanes in the gas, r²SCAN+rVV10 with zero-point terms was off by 0.18 eV on average (8%), and missed our mark on the changes between like reactions (0.28 eV off, or about 100% of their mean size). On those molecules ωB97M-V (7%) and CCSD(T) (5%) met our marks. The highest step of one atom's removal didn't predict the measured activation energies of eight whole etches of Si and SiO₂, and missed our mark. Three of those, all by halogens or their atoms, had a stage for which no path to a stable product was found, and the other five were off by 0.8 eV on average (about 80%). These checks, and any counts of repeated searches, are from calculations in our DFT code, another code. The quickest 26 of 28 steps that were searched afresh in both codes had the same sort of outcome, though in one a search found only a part of the path. Their r²SCAN+rVV10 barriers and other energies differed by a mean 0.018 eV (under 2%), and by at most 0.05 eV but for two reaction energies (0.13 and 0.28 eV), whose searches probably found different products. The other 2 weren't compared. RPBE has no dispersion term, so can put a state that dispersion binds, as it does a large adsorbed molecule, far too high. The methods' agreement is therefore also counted without it. A value “on a cluster” is a hybrid's on the slab, corrected to the named method on a cluster that is cut from it, and so isn't independent of that hybrid's."], "members": [{"member": "HF", "note": "Its own record lists a doubt. The bond may stay as a dative one, so this is an addition across it. It includes the relay's own desorption.", "r²SCAN+rVV10": 1.63, "CCSD(T) on a cluster": 1.52, "HSE06-D3(BJ)": 1.58, "rev-vdW-DF2": 1.53, "RPBE": 1.4, "ωB97M-V on a cluster": 1.54}, {"member": "H₂O", "note": "Its own record lists a doubt. The bond may stay as a dative one, so this is an addition across it. It includes the relay's own desorption. In r²SCAN+rVV10 its surface after the step lies 0.38 eV above the lowest product found, so a better way to the gas may need up to that much less.", "r²SCAN+rVV10": 1.9, "CCSD(T) on a cluster": 1.92, "HSE06-D3(BJ)": 1.91, "rev-vdW-DF2": 1.83, "RPBE": 1.68, "ωB97M-V on a cluster": 1.88}, {"member": "NH₃", "note": "Its own record lists a doubt. Its path starts with one bond already parted, for which no saddle was located. The bond may stay as a dative one, so this is an addition across it. In its adsorbed complex a proton is shared or has passed to a base. It includes the relay's own desorption.", "r²SCAN+rVV10": 1.9, "CCSD(T) on a cluster": 1.76, "HSE06-D3(BJ)": 1.94, "rev-vdW-DF2": 1.9, "RPBE": 1.73, "ωB97M-V on a cluster": 1.79}, {"member": "a group of the surface", "note": "Its own record lists a doubt. The bond may stay as a dative one, so this is an addition across it.", "r²SCAN+rVV10": 1.06, "CCSD(T) on a cluster": 1.14, "HSE06-D3(BJ)": 1.18, "rev-vdW-DF2": 1.04, "RPBE": 1.33, "ωB97M-V on a cluster": 1.05}, {"member": "none", "note": "Its own record lists a doubt. The bond may stay as a dative one, so this is an addition across it.", "r²SCAN+rVV10": 1.07, "CCSD(T) on a cluster": 1.23, "HSE06-D3(BJ)": 1.22, "rev-vdW-DF2": 1.06, "RPBE": 1.39, "ωB97M-V on a cluster": 1.14}], "agreement": {"margin": 0.03, "all methods but CCSD(T) on a cluster and RPBE and ωB97M-V on a cluster": {"on_each_member's_sign": {"agree": 5, "disagree": 0}, "on_each_pair's_order": {"agree": 8, "disagree": 0, "too_close_to_tell": 2}}, "all methods": {"on_each_member's_sign": {"agree": 5, "disagree": 0}, "on_each_pair's_order": {"agree": 7, "disagree": 1, "too_close_to_tell": 2}}, "HSE06-D3(BJ) against r²SCAN+rVV10": {"on_each_member's_sign": {"agree": 5, "disagree": 0}, "on_each_pair's_order": {"agree": 8, "disagree": 0, "too_close_to_tell": 2}, "mean_difference": 0.054, "mean_absolute_difference_as_percent_of_the_mean_size": 4.9, "mean_absolute_difference_in_changes_between_members_as_percent_of_their_mean_size": 20.3}, "rev-vdW-DF2 against r²SCAN+rVV10": {"on_each_member's_sign": {"agree": 5, "disagree": 0}, "on_each_pair's_order": {"agree": 8, "disagree": 0, "too_close_to_tell": 2}, "mean_difference": -0.04, "mean_absolute_difference_as_percent_of_the_mean_size": 2.6, "mean_absolute_difference_in_changes_between_members_as_percent_of_their_mean_size": 10.4}, "CCSD(T) on a cluster against r²SCAN+rVV10": {"on_each_member's_sign": {"agree": 5, "disagree": 0}, "on_each_pair's_order": {"agree": 8, "disagree": 0, "too_close_to_tell": 2}, "mean_difference": 0.002, "mean_absolute_difference_as_percent_of_the_mean_size": 6.7, "mean_absolute_difference_in_changes_between_members_as_percent_of_their_mean_size": 31.5}, "RPBE against r²SCAN+rVV10": {"on_each_member's_sign": {"agree": 5, "disagree": 0}, "on_each_pair's_order": {"agree": 7, "disagree": 0, "too_close_to_tell": 3}, "mean_difference": -0.006, "mean_absolute_difference_as_percent_of_the_mean_size": 16.0, "mean_absolute_difference_in_changes_between_members_as_percent_of_their_mean_size": 63.3}, "ωB97M-V on a cluster against r²SCAN+rVV10": {"on_each_member's_sign": {"agree": 5, "disagree": 0}, "on_each_pair's_order": {"agree": 8, "disagree": 0, "too_close_to_tell": 2}, "mean_difference": -0.032, "mean_absolute_difference_as_percent_of_the_mean_size": 4.0, "mean_absolute_difference_in_changes_between_members_as_percent_of_their_mean_size": 17.5}}}, {"quantity": "the saddle's energy from the gas, in eV", "methods_and_checks": ["Plane-wave PAW DFT on slabs in VASP 6.6.1, with no zero-point terms. A learned potential proposed the structures, r²SCAN+rVV10 converged them, and any other method is a single point on those. Where 17 saddles from the same search were set against experiments, mostly for small molecules on silicon and metals, r²SCAN+rVV10's energy from the gas was off by 0.38 eV on average (70% of their mean size), and too low in 16. Against seven measured activation energies of eliminations from silanes, halodisilanes and germanes in the gas, r²SCAN+rVV10 with zero-point terms was off by 0.18 eV on average (8%), and missed our mark on the changes between like reactions (0.28 eV off, or about 100% of their mean size). On those molecules ωB97M-V (7%) and CCSD(T) (5%) met our marks. The highest step of one atom's removal didn't predict the measured activation energies of eight whole etches of Si and SiO₂, and missed our mark. Three of those, all by halogens or their atoms, had a stage for which no path to a stable product was found, and the other five were off by 0.8 eV on average (about 80%). These checks, and any counts of repeated searches, are from calculations in our DFT code, another code. The quickest 26 of 28 steps that were searched afresh in both codes had the same sort of outcome, though in one a search found only a part of the path. Their r²SCAN+rVV10 barriers and other energies differed by a mean 0.018 eV (under 2%), and by at most 0.05 eV but for two reaction energies (0.13 and 0.28 eV), whose searches probably found different products. The other 2 weren't compared. RPBE has no dispersion term, so can put a state that dispersion binds, as it does a large adsorbed molecule, far too high. The methods' agreement is therefore also counted without it. A value “on a cluster” is a hybrid's on the slab, corrected to the named method on a cluster that is cut from it, and so isn't independent of that hybrid's."], "members": [{"member": "HF", "note": "Its own record lists a doubt. The bond may stay as a dative one, so this is an addition across it.", "r²SCAN+rVV10": -0.35, "CCSD(T) on a cluster": 0.04, "HSE06-D3(BJ)": -0.09, "rev-vdW-DF2": -0.24, "RPBE": 0.56, "ωB97M-V on a cluster": -0.11}, {"member": "H₂O", "note": "Its own record lists a doubt. The bond may stay as a dative one, so this is an addition across it.", "r²SCAN+rVV10": -0.17, "CCSD(T) on a cluster": 0.26, "HSE06-D3(BJ)": 0.01, "rev-vdW-DF2": -0.12, "RPBE": 0.69, "ωB97M-V on a cluster": 0.15}, {"member": "NH₃", "note": "Its own record lists a doubt. Its path starts with one bond already parted, for which no saddle was located. The bond may stay as a dative one, so this is an addition across it. In its adsorbed complex a proton is shared or has passed to a base.", "r²SCAN+rVV10": 0.02, "CCSD(T) on a cluster": 0.32, "HSE06-D3(BJ)": 0.2, "rev-vdW-DF2": 0.03, "RPBE": 0.82, "ωB97M-V on a cluster": 0.18}, {"member": "a group of the surface", "note": "Its own record lists a doubt. The bond may stay as a dative one, so this is an addition across it.", "r²SCAN+rVV10": 0.47, "CCSD(T) on a cluster": 0.75, "HSE06-D3(BJ)": 0.69, "rev-vdW-DF2": 0.53, "RPBE": 1.12, "ωB97M-V on a cluster": 0.62}, {"member": "none", "note": "Its own record lists a doubt. The bond may stay as a dative one, so this is an addition across it.", "r²SCAN+rVV10": 0.48, "CCSD(T) on a cluster": 0.77, "HSE06-D3(BJ)": 0.69, "rev-vdW-DF2": 0.53, "RPBE": 1.12, "ωB97M-V on a cluster": 0.64}], "agreement": {"margin": 0.03, "all methods but CCSD(T) on a cluster and RPBE and ωB97M-V on a cluster": {"on_each_member's_sign": {"agree": 3, "disagree": 0, "too_close_to_tell": 2}, "on_each_pair's_order": {"agree": 9, "disagree": 0, "too_close_to_tell": 1}}, "all methods": {"on_each_member's_sign": {"agree": 2, "disagree": 2, "too_close_to_tell": 1}, "on_each_pair's_order": {"agree": 8, "disagree": 0, "too_close_to_tell": 2}}, "HSE06-D3(BJ) against r²SCAN+rVV10": {"on_each_member's_sign": {"agree": 3, "disagree": 0, "too_close_to_tell": 2}, "on_each_pair's_order": {"agree": 9, "disagree": 0, "too_close_to_tell": 1}, "mean_difference": 0.21, "mean_absolute_difference_as_percent_of_the_mean_size": 70.5, "mean_absolute_difference_in_changes_between_members_as_percent_of_their_mean_size": 8.7}, "rev-vdW-DF2 against r²SCAN+rVV10": {"on_each_member's_sign": {"agree": 4, "disagree": 0, "too_close_to_tell": 1}, "on_each_pair's_order": {"agree": 9, "disagree": 0, "too_close_to_tell": 1}, "mean_difference": 0.056, "mean_absolute_difference_as_percent_of_the_mean_size": 18.8, "mean_absolute_difference_in_changes_between_members_as_percent_of_their_mean_size": 9.1}, "CCSD(T) on a cluster against r²SCAN+rVV10": {"on_each_member's_sign": {"agree": 2, "disagree": 2, "too_close_to_tell": 1}, "on_each_pair's_order": {"agree": 9, "disagree": 0, "too_close_to_tell": 1}, "mean_difference": 0.338, "mean_absolute_difference_as_percent_of_the_mean_size": 113.4, "mean_absolute_difference_in_changes_between_members_as_percent_of_their_mean_size": 17.4}, "RPBE against r²SCAN+rVV10": {"on_each_member's_sign": {"agree": 2, "disagree": 2, "too_close_to_tell": 1}, "on_each_pair's_order": {"agree": 9, "disagree": 0, "too_close_to_tell": 1}, "mean_difference": 0.772, "mean_absolute_difference_as_percent_of_the_mean_size": 259.1, "mean_absolute_difference_in_changes_between_members_as_percent_of_their_mean_size": 32.6}, "ωB97M-V on a cluster against r²SCAN+rVV10": {"on_each_member's_sign": {"agree": 3, "disagree": 1, "too_close_to_tell": 1}, "on_each_pair's_order": {"agree": 8, "disagree": 0, "too_close_to_tell": 2}, "mean_difference": 0.206, "mean_absolute_difference_as_percent_of_the_mean_size": 69.1, "mean_absolute_difference_in_changes_between_members_as_percent_of_their_mean_size": 18.3}}}, {"quantity": "the adsorption energy, in eV", "methods_and_checks": ["Plane-wave PAW DFT on slabs in VASP 6.6.1, with no zero-point terms. A learned potential proposed the structures, r²SCAN+rVV10 converged them, and any other method is a single point on those. Where 17 saddles from the same search were set against experiments, mostly for small molecules on silicon and metals, r²SCAN+rVV10's energy from the gas was off by 0.38 eV on average (70% of their mean size), and too low in 16. Against seven measured activation energies of eliminations from silanes, halodisilanes and germanes in the gas, r²SCAN+rVV10 with zero-point terms was off by 0.18 eV on average (8%), and missed our mark on the changes between like reactions (0.28 eV off, or about 100% of their mean size). On those molecules ωB97M-V (7%) and CCSD(T) (5%) met our marks. The highest step of one atom's removal didn't predict the measured activation energies of eight whole etches of Si and SiO₂, and missed our mark. Three of those, all by halogens or their atoms, had a stage for which no path to a stable product was found, and the other five were off by 0.8 eV on average (about 80%). These checks, and any counts of repeated searches, are from calculations in our DFT code, another code. The quickest 26 of 28 steps that were searched afresh in both codes had the same sort of outcome, though in one a search found only a part of the path. Their r²SCAN+rVV10 barriers and other energies differed by a mean 0.018 eV (under 2%), and by at most 0.05 eV but for two reaction energies (0.13 and 0.28 eV), whose searches probably found different products. The other 2 weren't compared. RPBE has no dispersion term, so can put a state that dispersion binds, as it does a large adsorbed molecule, far too high. The methods' agreement is therefore also counted without it. A value “on a cluster” is a hybrid's on the slab, corrected to the named method on a cluster that is cut from it, and so isn't independent of that hybrid's."], "members": [{"member": "HF", "note": "Its own record lists a doubt. The bond may stay as a dative one, so this is an addition across it.", "r²SCAN+rVV10": -1.28, "CCSD(T) on a cluster": -1.0, "HSE06-D3(BJ)": -1.09, "rev-vdW-DF2": -1.11, "RPBE": -0.48, "ωB97M-V on a cluster": -1.08}, {"member": "H₂O", "note": "Its own record lists a doubt. The bond may stay as a dative one, so this is an addition across it.", "r²SCAN+rVV10": -1.31, "CCSD(T) on a cluster": -1.14, "HSE06-D3(BJ)": -1.17, "rev-vdW-DF2": -1.18, "RPBE": -0.53, "ωB97M-V on a cluster": -1.18}, {"member": "NH₃", "note": "Its own record lists a doubt. Its path starts with one bond already parted, for which no saddle was located. The bond may stay as a dative one, so this is an addition across it. In its adsorbed complex a proton is shared or has passed to a base.", "r²SCAN+rVV10": -1.58, "CCSD(T) on a cluster": -1.23, "HSE06-D3(BJ)": -1.43, "rev-vdW-DF2": -1.5, "RPBE": -0.8, "ωB97M-V on a cluster": -1.32}, {"member": "a group of the surface", "note": "Its own record lists a doubt. The bond may stay as a dative one, so this is an addition across it.", "r²SCAN+rVV10": -0.59, "CCSD(T) on a cluster": -0.39, "HSE06-D3(BJ)": -0.49, "rev-vdW-DF2": -0.51, "RPBE": -0.21, "ωB97M-V on a cluster": -0.43}, {"member": "none", "note": "Its own record lists a doubt. The bond may stay as a dative one, so this is an addition across it.", "r²SCAN+rVV10": -0.59, "CCSD(T) on a cluster": -0.46, "HSE06-D3(BJ)": -0.52, "rev-vdW-DF2": -0.54, "RPBE": -0.27, "ωB97M-V on a cluster": -0.5}], "agreement": {"margin": 0.03, "all methods but CCSD(T) on a cluster and RPBE and ωB97M-V on a cluster": {"on_each_member's_sign": {"agree": 5, "disagree": 0}, "on_each_pair's_order": {"agree": 8, "disagree": 0, "too_close_to_tell": 2}}, "all methods": {"on_each_member's_sign": {"agree": 5, "disagree": 0}, "on_each_pair's_order": {"agree": 8, "disagree": 0, "too_close_to_tell": 2}}, "HSE06-D3(BJ) against r²SCAN+rVV10": {"on_each_member's_sign": {"agree": 5, "disagree": 0}, "on_each_pair's_order": {"agree": 8, "disagree": 0, "too_close_to_tell": 2}, "mean_difference": 0.13, "mean_absolute_difference_as_percent_of_the_mean_size": 12.1, "mean_absolute_difference_in_changes_between_members_as_percent_of_their_mean_size": 10.7}, "rev-vdW-DF2 against r²SCAN+rVV10": {"on_each_member's_sign": {"agree": 5, "disagree": 0}, "on_each_pair's_order": {"agree": 8, "disagree": 0, "too_close_to_tell": 2}, "mean_difference": 0.102, "mean_absolute_difference_as_percent_of_the_mean_size": 9.5, "mean_absolute_difference_in_changes_between_members_as_percent_of_their_mean_size": 10.7}, "CCSD(T) on a cluster against r²SCAN+rVV10": {"on_each_member's_sign": {"agree": 5, "disagree": 0}, "on_each_pair's_order": {"agree": 8, "disagree": 0, "too_close_to_tell": 2}, "mean_difference": 0.226, "mean_absolute_difference_as_percent_of_the_mean_size": 21.1, "mean_absolute_difference_in_changes_between_members_as_percent_of_their_mean_size": 20.4}, "RPBE against r²SCAN+rVV10": {"on_each_member's_sign": {"agree": 5, "disagree": 0}, "on_each_pair's_order": {"agree": 8, "disagree": 0, "too_close_to_tell": 2}, "mean_difference": 0.612, "mean_absolute_difference_as_percent_of_the_mean_size": 57.2, "mean_absolute_difference_in_changes_between_members_as_percent_of_their_mean_size": 50.4}, "ωB97M-V on a cluster against r²SCAN+rVV10": {"on_each_member's_sign": {"agree": 5, "disagree": 0}, "on_each_pair's_order": {"agree": 8, "disagree": 0, "too_close_to_tell": 2}, "mean_difference": 0.168, "mean_absolute_difference_as_percent_of_the_mean_size": 15.7, "mean_absolute_difference_in_changes_between_members_as_percent_of_their_mean_size": 15.2}}}, {"quantity": "the reaction energy, in eV", "methods_and_checks": ["Plane-wave PAW DFT on slabs in VASP 6.6.1, with no zero-point terms. A learned potential proposed the structures, r²SCAN+rVV10 converged them, and any other method is a single point on those. Where 17 saddles from the same search were set against experiments, mostly for small molecules on silicon and metals, r²SCAN+rVV10's energy from the gas was off by 0.38 eV on average (70% of their mean size), and too low in 16. Against seven measured activation energies of eliminations from silanes, halodisilanes and germanes in the gas, r²SCAN+rVV10 with zero-point terms was off by 0.18 eV on average (8%), and missed our mark on the changes between like reactions (0.28 eV off, or about 100% of their mean size). On those molecules ωB97M-V (7%) and CCSD(T) (5%) met our marks. The highest step of one atom's removal didn't predict the measured activation energies of eight whole etches of Si and SiO₂, and missed our mark. Three of those, all by halogens or their atoms, had a stage for which no path to a stable product was found, and the other five were off by 0.8 eV on average (about 80%). These checks, and any counts of repeated searches, are from calculations in our DFT code, another code. The quickest 26 of 28 steps that were searched afresh in both codes had the same sort of outcome, though in one a search found only a part of the path. Their r²SCAN+rVV10 barriers and other energies differed by a mean 0.018 eV (under 2%), and by at most 0.05 eV but for two reaction energies (0.13 and 0.28 eV), whose searches probably found different products. The other 2 weren't compared. RPBE has no dispersion term, so can put a state that dispersion binds, as it does a large adsorbed molecule, far too high. The methods' agreement is therefore also counted without it. A value “on a cluster” is a hybrid's on the slab, corrected to the named method on a cluster that is cut from it, and so isn't independent of that hybrid's. A relay comes back unchanged, so it can't change this energy. Any differences here only show which forms of the surface and the product each case's search found."], "members": [{"member": "HF", "note": "Its own record lists a doubt. The bond may stay as a dative one, so this is an addition across it. It's to the lowest product found. The path's own is +0.35 eV in r²SCAN+rVV10. ", "r²SCAN+rVV10": 0.21, "HSE06-D3(BJ)": 0.41, "rev-vdW-DF2": 0.3, "RPBE": 0.84}, {"member": "H₂O", "note": "Its own record lists a doubt. The bond may stay as a dative one, so this is an addition across it. It's to the lowest product found. The path's own is +0.59 eV in r²SCAN+rVV10. ", "r²SCAN+rVV10": 0.22, "HSE06-D3(BJ)": 0.41, "rev-vdW-DF2": 0.3, "RPBE": 0.84}, {"member": "NH₃", "note": "Its own record lists a doubt. The bond may stay as a dative one, so this is an addition across it. In its adsorbed complex a proton is shared or has passed to a base. It's to the lowest product found. The path's own is +0.32 eV in r²SCAN+rVV10. ", "r²SCAN+rVV10": 0.21, "HSE06-D3(BJ)": 0.41, "rev-vdW-DF2": 0.3, "RPBE": 0.84}, {"member": "a group of the surface", "note": "Its own record lists a doubt. The bond may stay as a dative one, so this is an addition across it. It's to the lowest product found. The path's own is +0.33 eV in r²SCAN+rVV10. ", "r²SCAN+rVV10": 0.21, "HSE06-D3(BJ)": 0.4, "rev-vdW-DF2": 0.3, "RPBE": 0.84}, {"member": "none", "note": "Its own record lists a doubt. The bond may stay as a dative one, so this is an addition across it. It's to the lowest product found. The path's own is +0.31 eV in r²SCAN+rVV10. ", "r²SCAN+rVV10": 0.22, "HSE06-D3(BJ)": 0.41, "rev-vdW-DF2": 0.3, "RPBE": 0.84}], "agreement": {"margin": 0.03, "all methods but RPBE": {"on_each_member's_sign": {"agree": 5, "disagree": 0}, "on_each_pair's_order": {"agree": 0, "disagree": 0, "too_close_to_tell": 10}}, "all methods": {"on_each_member's_sign": {"agree": 5, "disagree": 0}, "on_each_pair's_order": {"agree": 0, "disagree": 0, "too_close_to_tell": 10}}, "HSE06-D3(BJ) against r²SCAN+rVV10": {"on_each_member's_sign": {"agree": 5, "disagree": 0}, "on_each_pair's_order": {"agree": 0, "disagree": 0, "too_close_to_tell": 10}, "mean_difference": 0.194, "mean_absolute_difference_as_percent_of_the_mean_size": 90.7, "mean_absolute_difference_in_changes_between_members_as_percent_of_their_mean_size": null}, "rev-vdW-DF2 against r²SCAN+rVV10": {"on_each_member's_sign": {"agree": 5, "disagree": 0}, "on_each_pair's_order": {"agree": 0, "disagree": 0, "too_close_to_tell": 10}, "mean_difference": 0.086, "mean_absolute_difference_as_percent_of_the_mean_size": 40.2, "mean_absolute_difference_in_changes_between_members_as_percent_of_their_mean_size": null}, "RPBE against r²SCAN+rVV10": {"on_each_member's_sign": {"agree": 5, "disagree": 0}, "on_each_pair's_order": {"agree": 0, "disagree": 0, "too_close_to_tell": 10}, "mean_difference": 0.626, "mean_absolute_difference_as_percent_of_the_mean_size": 292.5, "mean_absolute_difference_in_changes_between_members_as_percent_of_their_mean_size": null}}}]}